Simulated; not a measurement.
{"series": "Hf0.25Zr0.75O2 with n Ti on cation sites, in a cell of 32 formula units, stress-free", "what_changes": "the number n", "about": "These values are gathered from the members' own records, and the series may have further members that aren't given here. A pair of members is compared in the methods that have both. The methods disagree on it if two put it in opposite orders, each by more than any stated margin, and it's otherwise too close to tell if one is within that margin. Signs are counted likewise. A percentage is null where the mean size is within the margin. Agreement between methods doesn't show that they're right.", "quantities": [{"quantity": "the monoclinic (P2₁/c) phase's energy over the polar phase's, in meV per formula unit", "methods_and_checks": ["DFT, from structures that the learned potential PET-MAD proposed. Each semilocal functional has its own relaxations, and any other method is a single point on those of r²SCAN+rVV10. The nearest checks against measurements follow, for r²SCAN+rVV10. The tetragonal phase's energy over the monoclinic's at 0 K, against the heats of that change in hot HfO2 and ZrO2: 28% too high on 2 values (mark 30%); the change is 98% off. This missed our marks. Whether the dopants with which one lab found a high remanent polarisation (Y, La, Sr, Ba, Nd, Sm and Er) favour polar over monoclinic HfO2, at 6.25%, more than those with a low one (Al, Ga, In, Mg, Co and Ni): 42 of 42 pairs go the right way. This met our marks. The order within either group wasn't tested. Which way HfO2's phases move with more Y, Sr, Ba, Mg or Ce, against experiment: 5 of 6 go the right way. This met our marks. The wrong one is Mg's."], "members": [{"member": "n = 0 (Zr24Hf8O64)", "r²SCAN+rVV10": -36.4, "r²SCAN": -52.9, "PBEsol": -54.5, "LDA": -41.7, "HSE06": -63.9}, {"member": "n = 1 (Zr24Hf7TiO64)", "r²SCAN+rVV10": -37.3, "r²SCAN": -53.4, "PBEsol": -55.6, "LDA": -43.0, "HSE06": -64.6}, {"member": "n = 2 (Zr23Hf7Ti2O64)", "r²SCAN+rVV10": -39.3, "r²SCAN": -54.9, "PBEsol": -57.6, "LDA": -45.2, "HSE06": -66.3}], "agreement": {"margin": 2.0, "all methods": {"on_each_member's_sign": {"agree": 3, "disagree": 0}, "on_each_pair's_order": {"agree": 0, "disagree": 0, "too_close_to_tell": 3}}, "r²SCAN against r²SCAN+rVV10": {"on_each_member's_sign": {"agree": 3, "disagree": 0}, "on_each_pair's_order": {"agree": 0, "disagree": 0, "too_close_to_tell": 3}, "mean_difference": -16.1, "mean_absolute_difference_as_percent_of_the_mean_size": 42.7, "mean_absolute_difference_in_changes_between_members_as_percent_of_their_mean_size": null}, "PBEsol against r²SCAN+rVV10": {"on_each_member's_sign": {"agree": 3, "disagree": 0}, "on_each_pair's_order": {"agree": 1, "disagree": 0, "too_close_to_tell": 2}, "mean_difference": -18.2, "mean_absolute_difference_as_percent_of_the_mean_size": 48.4, "mean_absolute_difference_in_changes_between_members_as_percent_of_their_mean_size": null}, "LDA against r²SCAN+rVV10": {"on_each_member's_sign": {"agree": 3, "disagree": 0}, "on_each_pair's_order": {"agree": 1, "disagree": 0, "too_close_to_tell": 2}, "mean_difference": -5.63, "mean_absolute_difference_as_percent_of_the_mean_size": 15.0, "mean_absolute_difference_in_changes_between_members_as_percent_of_their_mean_size": null}, "HSE06 against r²SCAN+rVV10": {"on_each_member's_sign": {"agree": 3, "disagree": 0}, "on_each_pair's_order": {"agree": 1, "disagree": 0, "too_close_to_tell": 2}, "mean_difference": -27.3, "mean_absolute_difference_as_percent_of_the_mean_size": 72.4, "mean_absolute_difference_in_changes_between_members_as_percent_of_their_mean_size": null}}}, {"quantity": "the tetragonal (P4₂/nmc) phase's energy over the polar phase's, in meV per formula unit", "methods_and_checks": ["DFT, from structures that the learned potential PET-MAD proposed. Each semilocal functional has its own relaxations, and any other method is a single point on those of r²SCAN+rVV10. The nearest checks against measurements follow, for r²SCAN+rVV10. The tetragonal phase's energy over the monoclinic's at 0 K, against the heats of that change in hot HfO2 and ZrO2: 28% too high on 2 values (mark 30%); the change is 98% off. This missed our marks. Whether the dopants with which one lab found a high remanent polarisation (Y, La, Sr, Ba, Nd, Sm and Er) favour polar over monoclinic HfO2, at 6.25%, more than those with a low one (Al, Ga, In, Mg, Co and Ni): 42 of 42 pairs go the right way. This met our marks. The order within either group wasn't tested. Which way HfO2's phases move with more Y, Sr, Ba, Mg or Ce, against experiment: 5 of 6 go the right way. This met our marks. The wrong one is Mg's."], "members": [{"member": "n = 0 (Zr24Hf8O64)", "r²SCAN+rVV10": 40.3, "r²SCAN": 43.3, "PBEsol": 38.2, "LDA": 24.6, "HSE06": 42.8}, {"member": "n = 1 (Zr24Hf7TiO64)", "r²SCAN+rVV10": 33.3, "r²SCAN": 35.6, "PBEsol": 32.2, "LDA": 20.3, "HSE06": 34.5}, {"member": "n = 2 (Zr23Hf7Ti2O64)", "r²SCAN+rVV10": 29.4, "r²SCAN": 30.0, "PBEsol": 29.5, "LDA": 20.6, "HSE06": 28.5}], "agreement": {"margin": 2.0, "all methods": {"on_each_member's_sign": {"agree": 3, "disagree": 0}, "on_each_pair's_order": {"agree": 2, "disagree": 0, "too_close_to_tell": 1}}, "r²SCAN against r²SCAN+rVV10": {"on_each_member's_sign": {"agree": 3, "disagree": 0}, "on_each_pair's_order": {"agree": 3, "disagree": 0}, "mean_difference": 1.97, "mean_absolute_difference_as_percent_of_the_mean_size": 5.7, "mean_absolute_difference_in_changes_between_members_as_percent_of_their_mean_size": 22.0}, "PBEsol against r²SCAN+rVV10": {"on_each_member's_sign": {"agree": 3, "disagree": 0}, "on_each_pair's_order": {"agree": 3, "disagree": 0}, "mean_difference": -1.03, "mean_absolute_difference_as_percent_of_the_mean_size": 3.2, "mean_absolute_difference_in_changes_between_members_as_percent_of_their_mean_size": 20.2}, "LDA against r²SCAN+rVV10": {"on_each_member's_sign": {"agree": 3, "disagree": 0}, "on_each_pair's_order": {"agree": 2, "disagree": 0, "too_close_to_tell": 1}, "mean_difference": -12.5, "mean_absolute_difference_as_percent_of_the_mean_size": 36.4, "mean_absolute_difference_in_changes_between_members_as_percent_of_their_mean_size": 63.3}, "HSE06 against r²SCAN+rVV10": {"on_each_member's_sign": {"agree": 3, "disagree": 0}, "on_each_pair's_order": {"agree": 3, "disagree": 0}, "mean_difference": 0.933, "mean_absolute_difference_as_percent_of_the_mean_size": 4.5, "mean_absolute_difference_in_changes_between_members_as_percent_of_their_mean_size": 31.2}}}, {"quantity": "the polar phase's gap, in eV", "methods_and_checks": ["DFT, from structures that the learned potential PET-MAD proposed. Each semilocal functional has its own relaxations, and any other method is a single point on those of r²SCAN+rVV10. The gap counts a defect's level. The nearest checks against measurements follow. The HSE06 gap, against a film of Hf0.5Zr0.5O2: 6% too high on 1 value (mark 10%). This met our marks."], "members": [{"member": "n = 0 (Zr24Hf8O64)", "r²SCAN+rVV10": 4.49, "r²SCAN": 4.48, "PBEsol": 3.95, "LDA": 3.97, "HSE06": 5.62}, {"member": "n = 1 (Zr24Hf7TiO64)", "r²SCAN+rVV10": 3.42, "r²SCAN": 3.43, "PBEsol": 3.03, "LDA": 3.06, "HSE06": 4.69}, {"member": "n = 2 (Zr23Hf7Ti2O64)", "r²SCAN+rVV10": 3.41, "r²SCAN": 3.41, "PBEsol": 3.03, "LDA": 3.04, "HSE06": 4.68}], "agreement": {"margin": 0.03, "all methods": {"on_each_member's_sign": {"agree": 3, "disagree": 0}, "on_each_pair's_order": {"agree": 2, "disagree": 0, "too_close_to_tell": 1}}, "r²SCAN against r²SCAN+rVV10": {"on_each_member's_sign": {"agree": 3, "disagree": 0}, "on_each_pair's_order": {"agree": 2, "disagree": 0, "too_close_to_tell": 1}, "mean_difference": 0.0, "mean_absolute_difference_as_percent_of_the_mean_size": 0.2, "mean_absolute_difference_in_changes_between_members_as_percent_of_their_mean_size": 1.9}, "PBEsol against r²SCAN+rVV10": {"on_each_member's_sign": {"agree": 3, "disagree": 0}, "on_each_pair's_order": {"agree": 2, "disagree": 0, "too_close_to_tell": 1}, "mean_difference": -0.437, "mean_absolute_difference_as_percent_of_the_mean_size": 11.6, "mean_absolute_difference_in_changes_between_members_as_percent_of_their_mean_size": 14.8}, "LDA against r²SCAN+rVV10": {"on_each_member's_sign": {"agree": 3, "disagree": 0}, "on_each_pair's_order": {"agree": 2, "disagree": 0, "too_close_to_tell": 1}, "mean_difference": -0.417, "mean_absolute_difference_as_percent_of_the_mean_size": 11.0, "mean_absolute_difference_in_changes_between_members_as_percent_of_their_mean_size": 14.8}, "HSE06 against r²SCAN+rVV10": {"on_each_member's_sign": {"agree": 3, "disagree": 0}, "on_each_pair's_order": {"agree": 2, "disagree": 0, "too_close_to_tell": 1}, "mean_difference": 1.22, "mean_absolute_difference_as_percent_of_the_mean_size": 32.4, "mean_absolute_difference_in_changes_between_members_as_percent_of_their_mean_size": 13.0}}}, {"quantity": "the barrier to uniform reversal by the tetragonal structure, in meV per formula unit", "methods_and_checks": ["DFT, from structures that the learned potential PET-MAD proposed. Each semilocal functional has its own relaxations, and any other method is a single point on those of r²SCAN+rVV10. A barrier is its top over the starting state, so it leaves out the larger climb from any lower structure on the way. Barriers have no measured values. The nearest checks against measurements follow, for r²SCAN+rVV10. The steepest slope of a uniform reversal's energy against its polarisation, on the route where it's least, against the coercive fields along c of (111) HfO2 films with Ce, Y or Zr: 7.7 times as large on 5 values (mark 50%). This missed our marks. Films switch by nuclei and moving walls."], "members": [{"member": "n = 0 (Zr24Hf8O64)", "r²SCAN+rVV10": 51.6, "r²SCAN": 50.5, "PBEsol": 49.9, "LDA": 47.3, "HSE06": 49.8}, {"member": "n = 1 (Zr24Hf7TiO64)", "r²SCAN+rVV10": 46.0, "r²SCAN": 44.0, "PBEsol": 45.2, "LDA": 44.4, "HSE06": 43.1}, {"member": "n = 2 (Zr23Hf7Ti2O64)", "r²SCAN+rVV10": 45.6, "r²SCAN": 43.6, "PBEsol": 44.9, "LDA": 45.1, "HSE06": 41.8}], "agreement": {"margin": 2.0, "all methods": {"on_each_member's_sign": {"agree": 3, "disagree": 0}, "on_each_pair's_order": {"agree": 2, "disagree": 0, "too_close_to_tell": 1}}, "r²SCAN against r²SCAN+rVV10": {"on_each_member's_sign": {"agree": 3, "disagree": 0}, "on_each_pair's_order": {"agree": 2, "disagree": 0, "too_close_to_tell": 1}, "mean_difference": -1.7, "mean_absolute_difference_as_percent_of_the_mean_size": 3.6, "mean_absolute_difference_in_changes_between_members_as_percent_of_their_mean_size": 15.0}, "PBEsol against r²SCAN+rVV10": {"on_each_member's_sign": {"agree": 3, "disagree": 0}, "on_each_pair's_order": {"agree": 2, "disagree": 0, "too_close_to_tell": 1}, "mean_difference": -1.07, "mean_absolute_difference_as_percent_of_the_mean_size": 2.2, "mean_absolute_difference_in_changes_between_members_as_percent_of_their_mean_size": 16.7}, "LDA against r²SCAN+rVV10": {"on_each_member's_sign": {"agree": 3, "disagree": 0}, "on_each_pair's_order": {"agree": 2, "disagree": 0, "too_close_to_tell": 1}, "mean_difference": -2.13, "mean_absolute_difference_as_percent_of_the_mean_size": 4.5, "mean_absolute_difference_in_changes_between_members_as_percent_of_their_mean_size": 63.3}, "HSE06 against r²SCAN+rVV10": {"on_each_member's_sign": {"agree": 3, "disagree": 0}, "on_each_pair's_order": {"agree": 2, "disagree": 0, "too_close_to_tell": 1}, "mean_difference": -2.83, "mean_absolute_difference_as_percent_of_the_mean_size": 5.9, "mean_absolute_difference_in_changes_between_members_as_percent_of_their_mean_size": 33.3}}}, {"quantity": "the barrier to uniform reversal across the cation planes, in meV per formula unit", "methods_and_checks": ["DFT, from structures that the learned potential PET-MAD proposed. Each semilocal functional has its own relaxations, and any other method is a single point on those of r²SCAN+rVV10. A barrier is its top over the starting state, so it leaves out the larger climb from any lower structure on the way. Barriers have no measured values. The nearest checks against measurements follow, for r²SCAN+rVV10. The steepest slope of a uniform reversal's energy against its polarisation, on the route where it's least, against the coercive fields along c of (111) HfO2 films with Ce, Y or Zr: 7.7 times as large on 5 values (mark 50%). This missed our marks. Films switch by nuclei and moving walls."], "members": [{"member": "n = 0 (Zr24Hf8O64)", "r²SCAN+rVV10": 138.6, "r²SCAN": 152.0, "PBEsol": 143.6, "LDA": 139.5, "HSE06": 172.6}, {"member": "n = 1 (Zr24Hf7TiO64)", "r²SCAN+rVV10": 131.8, "r²SCAN": 145.1, "PBEsol": 136.1, "LDA": 132.3, "HSE06": 164.6}, {"member": "n = 2 (Zr23Hf7Ti2O64)", "r²SCAN+rVV10": 125.9, "r²SCAN": 139.4, "PBEsol": 129.4, "LDA": 125.5, "HSE06": 157.8}], "agreement": {"margin": 2.0, "all methods": {"on_each_member's_sign": {"agree": 3, "disagree": 0}, "on_each_pair's_order": {"agree": 3, "disagree": 0}}, "r²SCAN against r²SCAN+rVV10": {"on_each_member's_sign": {"agree": 3, "disagree": 0}, "on_each_pair's_order": {"agree": 3, "disagree": 0}, "mean_difference": 13.4, "mean_absolute_difference_as_percent_of_the_mean_size": 10.1, "mean_absolute_difference_in_changes_between_members_as_percent_of_their_mean_size": 1.6}, "PBEsol against r²SCAN+rVV10": {"on_each_member's_sign": {"agree": 3, "disagree": 0}, "on_each_pair's_order": {"agree": 3, "disagree": 0}, "mean_difference": 4.27, "mean_absolute_difference_as_percent_of_the_mean_size": 3.2, "mean_absolute_difference_in_changes_between_members_as_percent_of_their_mean_size": 11.8}, "LDA against r²SCAN+rVV10": {"on_each_member's_sign": {"agree": 3, "disagree": 0}, "on_each_pair's_order": {"agree": 3, "disagree": 0}, "mean_difference": 0.333, "mean_absolute_difference_as_percent_of_the_mean_size": 0.5, "mean_absolute_difference_in_changes_between_members_as_percent_of_their_mean_size": 10.2}, "HSE06 against r²SCAN+rVV10": {"on_each_member's_sign": {"agree": 3, "disagree": 0}, "on_each_pair's_order": {"agree": 3, "disagree": 0}, "mean_difference": 32.9, "mean_absolute_difference_as_percent_of_the_mean_size": 24.9, "mean_absolute_difference_in_changes_between_members_as_percent_of_their_mean_size": 16.5}}}, {"quantity": "the barrier on the lowest free path found, in meV per formula unit", "methods_and_checks": ["DFT, from structures that the learned potential PET-MAD proposed. Each semilocal functional has its own relaxations, and any other method is a single point on those of r²SCAN+rVV10. A barrier is its top over the starting state, so it leaves out the larger climb from any lower structure on the way. On a free path the rows of atoms needn't reverse in step, so its barrier depends on the cell's size. The main method is r²SCAN+rVV10. The other methods have only the saddle that is highest in the main one. Barriers have no measured values. The nearest checks against measurements follow, for r²SCAN+rVV10. The steepest slope of a uniform reversal's energy against its polarisation, on the route where it's least, against the coercive fields along c of (111) HfO2 films with Ce, Y or Zr: 7.7 times as large on 5 values (mark 50%). This missed our marks. Films switch by nuclei and moving walls."], "members": [{"member": "n = 0 (Zr24Hf8O64)", "note": "Its rows are in step at its top.", "r²SCAN+rVV10": 51.1, "r²SCAN": 50.1, "PBEsol": 49.3, "LDA": 45.7, "HSE06": 49.4}, {"member": "n = 1 (Zr24Hf7TiO64)", "note": "Its rows are in step at its top.", "r²SCAN+rVV10": 43.9, "r²SCAN": 42.2, "PBEsol": 43.4, "LDA": 41.6, "HSE06": 41.1}, {"member": "n = 2 (Zr23Hf7Ti2O64)", "note": "Its own record lists a doubt. The free path's top lies at 1.77 eV a cell in PET-MAD and 1.15 in r²SCAN+rVV10, where an atom has moved 0.54 Å from the path. So the search is a poor guide here, and it wasn't tested that this saddle still joins the two states.", "r²SCAN": 33.2, "PBEsol": 36.7, "LDA": 37.1, "HSE06": 31.3}]}, {"quantity": "the polarisation that reverses by the tetragonal structure, in μC/cm²", "methods_and_checks": ["DFT, from structures that the learned potential PET-MAD proposed. Each semilocal functional has its own relaxations, and any other method is a single point on those of r²SCAN+rVV10. The nearest checks against measurements follow, for r²SCAN+rVV10. The polarisation by the tetragonal route, against spontaneous ones inferred from Y-doped HfO2 films: 12% off on 3 values (mark 20%). This met our marks. That polarisation, against √3 times the remanent one of (111) HfO2 films with Ce, Y or Zr: 2.1 times as large on 5 values (mark 20%); the changes are 46% off; 2 of 2 go the right way. This missed our marks. A remanent value counts only the part of a film that is polar and switches."], "members": [{"member": "n = 0 (Zr24Hf8O64)", "r²SCAN+rVV10": 53.7, "r²SCAN": 51.8, "PBEsol": 54.4, "LDA": 56.5}, {"member": "n = 1 (Zr24Hf7TiO64)", "r²SCAN+rVV10": 53.3, "r²SCAN": 50.9, "PBEsol": 54.2, "LDA": 56.7}, {"member": "n = 2 (Zr23Hf7Ti2O64)", "r²SCAN+rVV10": 53.2, "r²SCAN": 50.0, "PBEsol": 54.1, "LDA": 57.0}], "agreement": {"margin": 0.3, "all methods": {"on_each_member's_sign": {"agree": 3, "disagree": 0}, "on_each_pair's_order": {"agree": 0, "disagree": 1, "too_close_to_tell": 2}}, "r²SCAN against r²SCAN+rVV10": {"on_each_member's_sign": {"agree": 3, "disagree": 0}, "on_each_pair's_order": {"agree": 2, "disagree": 0, "too_close_to_tell": 1}, "mean_difference": -2.5, "mean_absolute_difference_as_percent_of_the_mean_size": 4.7, "mean_absolute_difference_in_changes_between_members_as_percent_of_their_mean_size": 260.0}, "PBEsol against r²SCAN+rVV10": {"on_each_member's_sign": {"agree": 3, "disagree": 0}, "on_each_pair's_order": {"agree": 0, "disagree": 0, "too_close_to_tell": 3}, "mean_difference": 0.833, "mean_absolute_difference_as_percent_of_the_mean_size": 1.6, "mean_absolute_difference_in_changes_between_members_as_percent_of_their_mean_size": 40.0}, "LDA against r²SCAN+rVV10": {"on_each_member's_sign": {"agree": 3, "disagree": 0}, "on_each_pair's_order": {"agree": 0, "disagree": 1, "too_close_to_tell": 2}, "mean_difference": 3.33, "mean_absolute_difference_as_percent_of_the_mean_size": 6.2, "mean_absolute_difference_in_changes_between_members_as_percent_of_their_mean_size": 200.0}}}, {"quantity": "the polarisation that reverses across the cation planes, in μC/cm²", "methods_and_checks": ["DFT, from structures that the learned potential PET-MAD proposed. Each semilocal functional has its own relaxations, and any other method is a single point on those of r²SCAN+rVV10. The nearest checks against measurements follow, for r²SCAN+rVV10. The polarisation by the tetragonal route, against spontaneous ones inferred from Y-doped HfO2 films: 12% off on 3 values (mark 20%). This met our marks. That polarisation, against √3 times the remanent one of (111) HfO2 films with Ce, Y or Zr: 2.1 times as large on 5 values (mark 20%); the changes are 46% off; 2 of 2 go the right way. This missed our marks. A remanent value counts only the part of a film that is polar and switches."], "members": [{"member": "n = 0 (Zr24Hf8O64)", "r²SCAN+rVV10": 66.9, "r²SCAN": 68.2, "PBEsol": 66.6, "LDA": 66.4}, {"member": "n = 1 (Zr24Hf7TiO64)", "r²SCAN+rVV10": 67.6, "r²SCAN": 69.4, "PBEsol": 67.2, "LDA": 66.6}, {"member": "n = 2 (Zr23Hf7Ti2O64)", "r²SCAN+rVV10": 68.4, "r²SCAN": 70.8, "PBEsol": 67.9, "LDA": 66.9}], "agreement": {"margin": 0.3, "all methods": {"on_each_member's_sign": {"agree": 3, "disagree": 0}, "on_each_pair's_order": {"agree": 1, "disagree": 0, "too_close_to_tell": 2}}, "r²SCAN against r²SCAN+rVV10": {"on_each_member's_sign": {"agree": 3, "disagree": 0}, "on_each_pair's_order": {"agree": 3, "disagree": 0}, "mean_difference": 1.83, "mean_absolute_difference_as_percent_of_the_mean_size": 2.7, "mean_absolute_difference_in_changes_between_members_as_percent_of_their_mean_size": 73.3}, "PBEsol against r²SCAN+rVV10": {"on_each_member's_sign": {"agree": 3, "disagree": 0}, "on_each_pair's_order": {"agree": 3, "disagree": 0}, "mean_difference": -0.4, "mean_absolute_difference_as_percent_of_the_mean_size": 0.6, "mean_absolute_difference_in_changes_between_members_as_percent_of_their_mean_size": 13.3}, "LDA against r²SCAN+rVV10": {"on_each_member's_sign": {"agree": 3, "disagree": 0}, "on_each_pair's_order": {"agree": 1, "disagree": 0, "too_close_to_tell": 2}, "mean_difference": -1.0, "mean_absolute_difference_as_percent_of_the_mean_size": 1.5, "mean_absolute_difference_in_changes_between_members_as_percent_of_their_mean_size": 66.7}}}]}